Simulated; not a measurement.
{"formula": "Mn4As3", "space_group": "C2/m", "property": "surface energy and work function", "of": {"face": "(2 0 -1)", "terminations": ["Mn, with MnAs at 0.85 Å beneath it as cut", "Mn, with As at 0.09 Å beneath it as cut"]}, "method": {"name": "r²SCAN on a slab", "program": "dft", "known_error": "In our r²SCAN tests on four faces of Fe and Ni, work functions were 0.25 to 1.0 eV too low, and Fe's mean surface energy matched measurement; other magnets' are untested."}, "notes": ["The slab was started in the crystal's magnetic order, and no other was tried at the face.", "The surface stress is rough: in our test on one face of a metal, it went from 0.8 to 1.9 N/m with the mesh and the thickness.", "The moments are sizes, for each element's outermost atoms, however deep those lie. Each is within a sphere whose radius is about 0.4 of its atom's shortest bond, so a change in that bond at the face changes the value by that alone.", "The cut breaks 17.8 Mn–As (2.54 to 2.66 Å) and 5.1 Mn–Mn (3.20 Å) bonds per nm², for the two new faces together.", "The slab's two sides differ, so its energy and stress are their means, and any pair of numbers is in the order of the terminations.", "The slab is bare and stoichiometric. A learned potential (PET-OMat) chose its cut and starting positions, from which r²SCAN relaxed it, with its middle held. A reconstruction may have been missed, and no other thickness was tried.", "The remaining notes are on the crystal's structure and ground state.", "A non-collinear magnetic order, of which none was calculated, may be lower.", "r²SCAN can give a metal moments that are too large, or that the real one lacks, and can choose the wrong order.", "r²SCAN's large moments on Mn made several metals' volumes over 5% too large in our tests."], "caution": "The crystal's structure or ground state is in some doubt; see the notes after the results.", "values": {"mean_surface_energy_J_per_m2": 0.79, "work_function_eV": [3.75, 4.61], "mean_tensile_surface_stress_averaged_over_directions_N_per_m": 0.8, "outer_atoms_move_out_from_slab_middle_A": [{"Mn": -0.41}, {"Mn": -0.25}], "moment_within_spheres_of_topmost_atoms_μB": [{"Mn": 3.96}, {"Mn": 3.98}], "their_moment_within_spheres_in_the_crystal_μB": [{"Mn": 3.87}, {"Mn": 3.88}]}, "structure": {"cell": {"a": 13.679, "b": 3.69, "c": 9.554, "beta": 100.82}, "sites": [["Mn", "2a", 0, 0, 0], ["Mn", "2c", 0, 0, 0.5], ["Mn", "4i", 0.2221, 0, 0.1621], ["Mn", "4i", 0.3455, 0, 0.5526], ["Mn", "4i", 0.4343, 0, 0.2703], ["As", "4i", 0.0666, 0, 0.2762], ["As", "4i", 0.1843, 0, 0.6515], ["As", "4i", 0.3628, 0, 0.011]], "relaxed_in": "r²SCAN", "starting_structure": "a calculated one from the Materials Project", "slab": {"atoms": 56, "thickness_A": 12.0, "surface_cell": {"a": 3.69, "b": 21.31, "gamma": 90.0}}}, "ground_state": {"method": "r²SCAN", "program": "dft", "energy_above_hull_meV_per_atom": 0, "magnetic_order": "antiferromagnetic", "kind_of_order_is_decided_in_this_method": false}, "notes_on_the_results": {"notes": ["Another cut of this face gives 0.79 J/m², as the mean of its two sides.", "The remaining notes are on the crystal's structure and ground state.", "Learned potentials relaxed some other structures of this formula and put them higher, and DFT didn't calculate them, so one may still be lower.", "The magnetic order is undecided, since the lowest states are too close to rank with confidence.", "In its magnetic order, a distortion shifts atoms by up to 0.04 Å, which is averaged out in the structure that is given."]}, "run_times": {"this_property": ["The learned potential PET-OMat, first guess at the structure, which DFT may not use (28 atoms): 12 s on 4 vCPUs (Intel Xeon).", "The learned potential PET-OMat, screening and relaxations of candidate slabs, 3 runs (at most 96 atoms): from 54 s (1 face) to 2.4 min (8 faces) on 16 vCPUs (AMD EPYC), summing to 4.9 min.", "r²SCAN relaxation in a fixed cell, 7 runs (spin-polarised, cell with vacuum): from 14 min (28 atoms, 60 k-points, 5 steps) to 2.0 h (56 atoms, 30 k-points, 5 steps) on 16 vCPUs, summing to 10 h.", "r²SCAN single point, 9 runs (spin-polarised): from 8.3 min (28 atoms, 480 k-points) to 46 min (56 atoms, 64 k-points, cell with vacuum) on 32 vCPUs, summing to 3.4 h.", "r²SCAN single point, 2 runs (spin-polarised, cell with vacuum): 8.9 min (28 atoms, 120 k-points) and 89 min (56 atoms, 45 k-points) on 16 vCPUs.", "Together these used 296 vCPU-hours.", "These runs were for 7 cuts of its faces together."]}}